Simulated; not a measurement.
{"material": "amorphous Ti₄₉Ge₃₄Al₁₇ oxide", "nominal_atomic_percent": {"Al": 5.83, "Ge": 11.66, "O": 65.69, "Ti": 16.81}, "how_its_cells_were_made": "The learned potential PET-MAD-S 1.6 cooled 6 melts of about 102 atoms (starting temperature 3200 to 3600 K) at 69 to 79 K/ps, with its pressure corrected to DFT's, to 45% of their starting temperature, and then to 300 K in a few ps. VASP, in r²SCAN+rVV10 without spin, then relaxed each glass's atoms and volume at 0 K. Springs kept the hot anions from pairing. So fast a quench leaves more disorder than a real glass has, and the composition may really crystallise or unmix.", "cells": 6, "density": {"method": "The volume that VASP's r²SCAN+rVV10 gave after the learned potential's quench.", "known_error": "It was 4% from the measured density (root mean square) in 45 oxide glasses and dense films.", "g_per_cm3": 3.86}, "thermal_conductivity": {"method": "Calculated by the harmonic theory of Allen and Feldman, in r²SCAN+rVV10 without spin, by our plane-wave PAW DFT code. That relaxed each cell's atoms again at its volume, to 0.003 eV/Å, and found its force constants by perturbation theory, at 500 eV and Γ. They were interpolated to 4×4×4 wavevectors, with the long-ranged forces of the Born charges. A mode's diffusivity sums its couplings to the others by the heat flux, and we gave that sum's delta function a Gaussian's standard deviation of 1.2 to 1.3 meV, which is four spacings of the lower half of the modes. The modes have Bose–Einstein statistics, and the structure is frozen at every temperature. Anharmonicity, the long free paths of sound waves, any electrons' heat and a film's interfaces are left out.", "known_error": "It usually reads low, and it failed its check on films. For about 55 bulk oxide glasses at room temperature, it gave a median 0.8 of the measured value, and 0.65 to 1.1 for eight in ten. About a quarter of those were measured as diffusivities, which we multiplied by our own heat capacities. For 19 oxide and nitride films the median was 0.8 too, but that range was 0.5 to 1.6, and it predicted the changes between one laboratory's films no better than assuming none. In–Zn and In–Ga–Zn oxides read 0.45 to 0.75, and no oxide of Hf or Zr could be checked. Other temperatures are nearly unchecked, and the cold values can be much lower still, as Si₃N₄'s was at 100 K.", "numerical_tests": "In tests on three to fourteen oxide cells each, other k-points, a higher cutoff or HSE06 moved the value at 300 K by under 2%. Twice the atoms moved Al₂O₃'s by 2%, and SiO₂'s by −1 ± 8%. VASP's force constants, with our own sum, agreed within 3% in two cells.", "at_300_k_w_per_m_k": 0.96, "its_standard_error_over_the_cells": 0.03, "by_cell_at_300_k_w_per_m_k": {"1": 0.957, "2": 0.945, "3": 1.05, "4": 0.868, "5": 0.875, "6": 1.06}, "thermal_diffusivity_at_300_k_mm2_per_s": 0.405, "by_temperature_w_per_m_k": {"100 K": 0.453, "150 K": 0.646, "200 K": 0.784, "250 K": 0.885, "300 K": 0.96, "400 K": 1.06, "500 K": 1.11, "600 K": 1.15}}, "minimum_thermal_conductivity": {"method": "Cahill and Pohl's formula, for comparison, with the speeds of sound from Voigt's averages of VASP's r²SCAN+rVV10 elastic constants. For those a learned potential proposed how the ions follow a strain.", "known_error": "For about 75 oxides and nitrides, the value at 300 K was a median 1.0 times the measured one, and 0.7 to 1.6 for eight in ten. Such cells' Young's moduli average about a fifth under the measured ones, so the speeds are probably a tenth low.", "longitudinal_and_transverse_speeds_km_per_s": [5.66, 3.12], "at_300_k_w_per_m_k": 1.1, "at_high_temperature_w_per_m_k": 1.2}, "thermodynamics": {"method": "Our harmonic sums over the same r²SCAN+rVV10 modes of our DFT code, at constant volume.", "known_error": "They weren't checked against measurements. They leave out anharmonicity, expansion, the glass transition and the configurational entropy.", "heat_capacity_j_per_g_k": {"100 K": 0.226, "150 K": 0.358, "200 K": 0.465, "250 K": 0.548, "300 K": 0.612, "400 K": 0.699, "500 K": 0.751, "600 K": 0.783}, "vibrational_entropy_at_300_k_j_per_k_and_mole_of_atoms": 16.9, "zero_point_energy_mev_per_atom": 79.3}, "vibrations": {"method": "Our sums over the same harmonic r²SCAN+rVV10 modes and Allen–Feldman diffusivities of our DFT code, with the cells pooled. A participation ratio is 1 where all atoms share a mode's energy equally.", "known_error": "They weren't checked against measurements. In four cells of various glasses, VASP's wavenumbers agreed within about 5 cm⁻¹ (root mean square). So small a cell describes the lowest band poorly, and overstates a localised mode's participation ratio.", "columns": ["per cent of the modes", "their mean diffusivity in mm²/s", "per cent of the conductivity at 300 K", "their mean participation ratio at Γ", "per cent of the infrared intensity at Γ, by the Born charges of every cell"], "by_wavenumber_per_cm": {"0 to 100": [5.7, 0.769, 15.2, 0.36, 0.5], "100 to 200": [15.4, 0.508, 26.2, 0.43, 2.6], "200 to 300": [17.6, 0.425, 23.4, 0.46, 9.0], "300 to 400": [13.9, 0.341, 13.4, 0.43, 12.7], "400 to 500": [11.4, 0.288, 8.0, 0.37, 16.1], "500 to 600": [11.0, 0.268, 6.0, 0.32, 17.1], "600 to 700": [7.6, 0.24, 3.0, 0.24, 13.6], "700 to 800": [6.8, 0.264, 2.4, 0.23, 15.3], "800 to 900": [6.1, 0.263, 1.7, 0.18, 8.2], "900 to 1000": [3.9, 0.216, 0.7, 0.11, 4.0], "1000 to 1100": [0.6, 0.087, 0.0, 0.03, 0.9]}}, "dielectric_response": {"method": "Perturbation theory in r²SCAN+rVV10 by our DFT code, on a shifted 2×2×2 mesh, with the ions' part from the harmonic modes at Γ. One soft mode can dominate that part in a cell, so these are medians over every cell.", "known_error": "These weren't themselves checked against measurements. In 356 oxide cells both constants were a median 2% above those of a method in VASP, whose static constant erred by about 25% against measured oxides. That one was 1.6 to 1.8 times too high for five of nine films with much La or Zr, and only 0.4 to 0.6 of the four highest measured constants, those of Nb₂O₅, SrTa₂O₆, LaLuO₃ and a bismuth borate.", "electronic_dielectric_constant": 3.96, "static_dielectric_constant": 14.2, "mean_born_charges_e": {"Al": 3.11, "Ge": 3.8, "O": -2.15, "Ti": 4.68}}, "run_times": ["r²SCAN+rVV10 relaxation, perturbation theory with a field and Allen–Feldman sums in our DFT code, 6 runs (99 to 102 atoms): 530 to 659 s each on 16 vCPUs (AMD EPYC)."]}